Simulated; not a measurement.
{"series": "on α-cristobalite SiO₂(101) with 4.9 single silanols per nm²: SiMe₃L binds at O–H and loses L as HL, helped by one H₂O from the gas, which passes the proton on", "what_changes": "the ligand L", "about": "These values are gathered from the members' own records, and the series may have further members that aren't given here. A pair of members is compared in the methods that have both. The methods disagree on it if two put it in opposite orders, each by more than any stated margin, and it's otherwise too close to tell if one is within that margin. Signs are counted likewise. A percentage is null where the mean size is within the margin. Agreement between methods doesn't show that they're right.", "quantities": [{"quantity": "the barrier from the lowest earlier minimum on the surface to the saddle, in eV", "methods_and_checks": ["Plane-wave PAW DFT on slabs in the DFT code, with no zero-point terms. A learned potential proposed the structures, r²SCAN+rVV10 converged them, and any other method is a single point on those. This sort of step missed our check against measurements. Against 4 measured apparent activation energies, of silanes with silica's OH and of water with Al–CH₃, with zero-point terms added, r²SCAN+rVV10 was off by 0.27 eV on average (31% of their mean size), and too low in 2. On the same structures the error was 0.26 eV (30%) in HSE06-D3(BJ), 0.28 eV (33%) in rev-vdW-DF2, 0.48 eV (56%) in RPBE. Of 5 differences over 0.3 eV between those cases, r²SCAN+rVV10 had the right sign in 3, and was off by 0.45 eV (55%) on average. One reference was measured in supercritical CO₂, and one is our slope through two measured rates. No barrier of a metal precursor, or on a nitride, was checked. As a rough test of energies, one molecule's ligand exchanges in r²SCAN+rVV10 released this share of a whole cycle's measured heat, which includes the film's condensation: 72% for Al₂O₃. RPBE has no dispersion term, so can put a state that dispersion binds, as it does a large adsorbed molecule, far too high. The methods' agreement is therefore also counted without it. A value “on a cluster” is a hybrid's on the slab, corrected to the named method on a cluster that is cut from it, and so isn't independent of that hybrid's."], "members": [{"member": "Cl", "r²SCAN+rVV10": 1.16, "CCSD(T) on a cluster": 1.29, "HSE06-D3(BJ)": 1.25, "rev-vdW-DF2": 1.16, "RPBE": 1.49, "ωB97M-V": 1.21}, {"member": "NMe₂", "note": "Its own record lists a doubt.", "r²SCAN+rVV10": 0.58, "CCSD(T) on a cluster": 0.49, "HSE06-D3(BJ)": 0.62, "rev-vdW-DF2": 0.66, "RPBE": 1.0, "ωB97M-V": 0.48}, {"member": "OMe", "r²SCAN+rVV10": 1.45, "CCSD(T) on a cluster": 1.5, "HSE06-D3(BJ)": 1.54, "rev-vdW-DF2": 1.47, "RPBE": 1.71, "ωB97M-V": 1.46}], "agreement": {"margin": 0.03, "all methods but CCSD(T) on a cluster and RPBE": {"on_each_member's_sign": {"agree": 3, "disagree": 0}, "on_each_pair's_order": {"agree": 3, "disagree": 0}}, "all methods": {"on_each_member's_sign": {"agree": 3, "disagree": 0}, "on_each_pair's_order": {"agree": 3, "disagree": 0}}, "HSE06-D3(BJ) against r²SCAN+rVV10": {"on_each_member's_sign": {"agree": 3, "disagree": 0}, "on_each_pair's_order": {"agree": 3, "disagree": 0}, "mean_difference": 0.0733, "mean_absolute_difference_as_percent_of_the_mean_size": 6.9, "mean_absolute_difference_in_changes_between_members_as_percent_of_their_mean_size": 5.7}, "rev-vdW-DF2 against r²SCAN+rVV10": {"on_each_member's_sign": {"agree": 3, "disagree": 0}, "on_each_pair's_order": {"agree": 3, "disagree": 0}, "mean_difference": 0.0333, "mean_absolute_difference_as_percent_of_the_mean_size": 3.1, "mean_absolute_difference_in_changes_between_members_as_percent_of_their_mean_size": 9.2}, "ωB97M-V against r²SCAN+rVV10": {"on_each_member's_sign": {"agree": 3, "disagree": 0}, "on_each_pair's_order": {"agree": 3, "disagree": 0}, "mean_difference": -0.0133, "mean_absolute_difference_as_percent_of_the_mean_size": 5.0, "mean_absolute_difference_in_changes_between_members_as_percent_of_their_mean_size": 17.2}, "CCSD(T) on a cluster against r²SCAN+rVV10": {"on_each_member's_sign": {"agree": 3, "disagree": 0}, "on_each_pair's_order": {"agree": 3, "disagree": 0}, "mean_difference": 0.03, "mean_absolute_difference_as_percent_of_the_mean_size": 8.5, "mean_absolute_difference_in_changes_between_members_as_percent_of_their_mean_size": 25.3}, "RPBE against r²SCAN+rVV10": {"on_each_member's_sign": {"agree": 3, "disagree": 0}, "on_each_pair's_order": {"agree": 3, "disagree": 0}, "mean_difference": 0.337, "mean_absolute_difference_as_percent_of_the_mean_size": 31.7, "mean_absolute_difference_in_changes_between_members_as_percent_of_their_mean_size": 18.4}}}, {"quantity": "the largest rise on the whole way from the reactants to the products, any desorption included, in eV", "methods_and_checks": ["Plane-wave PAW DFT on slabs in the DFT code, with no zero-point terms. A learned potential proposed the structures, r²SCAN+rVV10 converged them, and any other method is a single point on those. This sort of step missed our check against measurements. Against 4 measured apparent activation energies, of silanes with silica's OH and of water with Al–CH₃, with zero-point terms added, r²SCAN+rVV10 was off by 0.27 eV on average (31% of their mean size), and too low in 2. On the same structures the error was 0.26 eV (30%) in HSE06-D3(BJ), 0.28 eV (33%) in rev-vdW-DF2, 0.48 eV (56%) in RPBE. Of 5 differences over 0.3 eV between those cases, r²SCAN+rVV10 had the right sign in 3, and was off by 0.45 eV (55%) on average. One reference was measured in supercritical CO₂, and one is our slope through two measured rates. No barrier of a metal precursor, or on a nitride, was checked. As a rough test of energies, one molecule's ligand exchanges in r²SCAN+rVV10 released this share of a whole cycle's measured heat, which includes the film's condensation: 72% for Al₂O₃. RPBE has no dispersion term, so can put a state that dispersion binds, as it does a large adsorbed molecule, far too high. The methods' agreement is therefore also counted without it. A value “on a cluster” is a hybrid's on the slab, corrected to the named method on a cluster that is cut from it, and so isn't independent of that hybrid's."], "members": [{"member": "Cl", "r²SCAN+rVV10": 1.16, "CCSD(T) on a cluster": 1.29, "HSE06-D3(BJ)": 1.25, "rev-vdW-DF2": 1.16, "RPBE": 1.49, "ωB97M-V": 1.21}, {"member": "NMe₂", "note": "Its own record lists a doubt.", "r²SCAN+rVV10": 1.05, "CCSD(T) on a cluster": 1.01, "HSE06-D3(BJ)": 1.01, "rev-vdW-DF2": 0.95, "RPBE": 1.0, "ωB97M-V": 1.01}, {"member": "OMe", "r²SCAN+rVV10": 1.45, "CCSD(T) on a cluster": 1.5, "HSE06-D3(BJ)": 1.54, "rev-vdW-DF2": 1.47, "RPBE": 1.71, "ωB97M-V": 1.46}], "agreement": {"margin": 0.03, "all methods but CCSD(T) on a cluster and RPBE": {"on_each_member's_sign": {"agree": 3, "disagree": 0}, "on_each_pair's_order": {"agree": 3, "disagree": 0}}, "all methods": {"on_each_member's_sign": {"agree": 3, "disagree": 0}, "on_each_pair's_order": {"agree": 3, "disagree": 0}}, "HSE06-D3(BJ) against r²SCAN+rVV10": {"on_each_member's_sign": {"agree": 3, "disagree": 0}, "on_each_pair's_order": {"agree": 3, "disagree": 0}, "mean_difference": 0.0467, "mean_absolute_difference_as_percent_of_the_mean_size": 6.0, "mean_absolute_difference_in_changes_between_members_as_percent_of_their_mean_size": 32.5}, "rev-vdW-DF2 against r²SCAN+rVV10": {"on_each_member's_sign": {"agree": 3, "disagree": 0}, "on_each_pair's_order": {"agree": 3, "disagree": 0}, "mean_difference": -0.0267, "mean_absolute_difference_as_percent_of_the_mean_size": 3.3, "mean_absolute_difference_in_changes_between_members_as_percent_of_their_mean_size": 30.0}, "ωB97M-V against r²SCAN+rVV10": {"on_each_member's_sign": {"agree": 3, "disagree": 0}, "on_each_pair's_order": {"agree": 3, "disagree": 0}, "mean_difference": 0.00667, "mean_absolute_difference_as_percent_of_the_mean_size": 2.7, "mean_absolute_difference_in_changes_between_members_as_percent_of_their_mean_size": 22.5}, "CCSD(T) on a cluster against r²SCAN+rVV10": {"on_each_member's_sign": {"agree": 3, "disagree": 0}, "on_each_pair's_order": {"agree": 3, "disagree": 0}, "mean_difference": 0.0467, "mean_absolute_difference_as_percent_of_the_mean_size": 6.0, "mean_absolute_difference_in_changes_between_members_as_percent_of_their_mean_size": 42.5}, "RPBE against r²SCAN+rVV10": {"on_each_member's_sign": {"agree": 3, "disagree": 0}, "on_each_pair's_order": {"agree": 3, "disagree": 0}, "mean_difference": 0.18, "mean_absolute_difference_as_percent_of_the_mean_size": 17.5, "mean_absolute_difference_in_changes_between_members_as_percent_of_their_mean_size": 95.0}}}, {"quantity": "the saddle's energy from the gas, in eV", "methods_and_checks": ["Plane-wave PAW DFT on slabs in the DFT code, with no zero-point terms. A learned potential proposed the structures, r²SCAN+rVV10 converged them, and any other method is a single point on those. This sort of step missed our check against measurements. Against 4 measured apparent activation energies, of silanes with silica's OH and of water with Al–CH₃, with zero-point terms added, r²SCAN+rVV10 was off by 0.27 eV on average (31% of their mean size), and too low in 2. On the same structures the error was 0.26 eV (30%) in HSE06-D3(BJ), 0.28 eV (33%) in rev-vdW-DF2, 0.48 eV (56%) in RPBE. Of 5 differences over 0.3 eV between those cases, r²SCAN+rVV10 had the right sign in 3, and was off by 0.45 eV (55%) on average. One reference was measured in supercritical CO₂, and one is our slope through two measured rates. No barrier of a metal precursor, or on a nitride, was checked. As a rough test of energies, one molecule's ligand exchanges in r²SCAN+rVV10 released this share of a whole cycle's measured heat, which includes the film's condensation: 72% for Al₂O₃. RPBE has no dispersion term, so can put a state that dispersion binds, as it does a large adsorbed molecule, far too high. The methods' agreement is therefore also counted without it. A value “on a cluster” is a hybrid's on the slab, corrected to the named method on a cluster that is cut from it, and so isn't independent of that hybrid's."], "members": [{"member": "Cl", "r²SCAN+rVV10": -0.15, "CCSD(T) on a cluster": 0.04, "HSE06-D3(BJ)": -0.09, "rev-vdW-DF2": -0.02, "RPBE": 1.28, "ωB97M-V": -0.05}, {"member": "NMe₂", "note": "Its own record lists a doubt.", "r²SCAN+rVV10": -1.18, "CCSD(T) on a cluster": -1.1, "HSE06-D3(BJ)": -1.09, "rev-vdW-DF2": -1.01, "RPBE": 0.63, "ωB97M-V": -1.12}, {"member": "OMe", "r²SCAN+rVV10": -0.12, "CCSD(T) on a cluster": 0.0, "HSE06-D3(BJ)": -0.07, "rev-vdW-DF2": 0.01, "RPBE": 1.35, "ωB97M-V": -0.04}], "agreement": {"margin": 0.03, "all methods but CCSD(T) on a cluster and RPBE": {"on_each_member's_sign": {"agree": 1, "disagree": 0, "too_close_to_tell": 2}, "on_each_pair's_order": {"agree": 2, "disagree": 0, "too_close_to_tell": 1}}, "all methods": {"on_each_member's_sign": {"agree": 0, "disagree": 3}, "on_each_pair's_order": {"agree": 2, "disagree": 1}}, "HSE06-D3(BJ) against r²SCAN+rVV10": {"on_each_member's_sign": {"agree": 3, "disagree": 0}, "on_each_pair's_order": {"agree": 2, "disagree": 0, "too_close_to_tell": 1}, "mean_difference": 0.0667, "mean_absolute_difference_as_percent_of_the_mean_size": 13.8, "mean_absolute_difference_in_changes_between_members_as_percent_of_their_mean_size": 3.8}, "rev-vdW-DF2 against r²SCAN+rVV10": {"on_each_member's_sign": {"agree": 1, "disagree": 0, "too_close_to_tell": 2}, "on_each_pair's_order": {"agree": 2, "disagree": 0, "too_close_to_tell": 1}, "mean_difference": 0.143, "mean_absolute_difference_as_percent_of_the_mean_size": 29.7, "mean_absolute_difference_in_changes_between_members_as_percent_of_their_mean_size": 3.8}, "ωB97M-V against r²SCAN+rVV10": {"on_each_member's_sign": {"agree": 3, "disagree": 0}, "on_each_pair's_order": {"agree": 2, "disagree": 0, "too_close_to_tell": 1}, "mean_difference": 0.08, "mean_absolute_difference_as_percent_of_the_mean_size": 16.6, "mean_absolute_difference_in_changes_between_members_as_percent_of_their_mean_size": 3.8}, "CCSD(T) on a cluster against r²SCAN+rVV10": {"on_each_member's_sign": {"agree": 1, "disagree": 1, "too_close_to_tell": 1}, "on_each_pair's_order": {"agree": 2, "disagree": 0, "too_close_to_tell": 1}, "mean_difference": 0.13, "mean_absolute_difference_as_percent_of_the_mean_size": 26.9, "mean_absolute_difference_in_changes_between_members_as_percent_of_their_mean_size": 10.4}, "RPBE against r²SCAN+rVV10": {"on_each_member's_sign": {"agree": 0, "disagree": 3}, "on_each_pair's_order": {"agree": 2, "disagree": 0, "too_close_to_tell": 1}, "mean_difference": 1.57, "mean_absolute_difference_as_percent_of_the_mean_size": 324.8, "mean_absolute_difference_in_changes_between_members_as_percent_of_their_mean_size": 35.8}}}, {"quantity": "the adsorption energy, in eV", "methods_and_checks": ["Plane-wave PAW DFT on slabs in the DFT code, with no zero-point terms. A learned potential proposed the structures, r²SCAN+rVV10 converged them, and any other method is a single point on those. This sort of step missed our check against measurements. Against 4 measured apparent activation energies, of silanes with silica's OH and of water with Al–CH₃, with zero-point terms added, r²SCAN+rVV10 was off by 0.27 eV on average (31% of their mean size), and too low in 2. On the same structures the error was 0.26 eV (30%) in HSE06-D3(BJ), 0.28 eV (33%) in rev-vdW-DF2, 0.48 eV (56%) in RPBE. Of 5 differences over 0.3 eV between those cases, r²SCAN+rVV10 had the right sign in 3, and was off by 0.45 eV (55%) on average. One reference was measured in supercritical CO₂, and one is our slope through two measured rates. No barrier of a metal precursor, or on a nitride, was checked. As a rough test of energies, one molecule's ligand exchanges in r²SCAN+rVV10 released this share of a whole cycle's measured heat, which includes the film's condensation: 72% for Al₂O₃. RPBE has no dispersion term, so can put a state that dispersion binds, as it does a large adsorbed molecule, far too high. The methods' agreement is therefore also counted without it. A value “on a cluster” is a hybrid's on the slab, corrected to the named method on a cluster that is cut from it, and so isn't independent of that hybrid's."], "members": [{"member": "Cl", "r²SCAN+rVV10": -1.3, "CCSD(T) on a cluster": -1.25, "HSE06-D3(BJ)": -1.34, "rev-vdW-DF2": -1.19, "RPBE": -0.21, "ωB97M-V": -1.26}, {"member": "NMe₂", "note": "Its own record lists a doubt.", "r²SCAN+rVV10": -1.73, "CCSD(T) on a cluster": -1.59, "HSE06-D3(BJ)": -1.72, "rev-vdW-DF2": -1.61, "RPBE": -0.36, "ωB97M-V": -1.6}, {"member": "OMe", "r²SCAN+rVV10": -1.57, "CCSD(T) on a cluster": -1.5, "HSE06-D3(BJ)": -1.6, "rev-vdW-DF2": -1.46, "RPBE": -0.36, "ωB97M-V": -1.5}], "agreement": {"margin": 0.03, "all methods but CCSD(T) on a cluster and RPBE": {"on_each_member's_sign": {"agree": 3, "disagree": 0}, "on_each_pair's_order": {"agree": 3, "disagree": 0}}, "all methods": {"on_each_member's_sign": {"agree": 3, "disagree": 0}, "on_each_pair's_order": {"agree": 2, "disagree": 0, "too_close_to_tell": 1}}, "HSE06-D3(BJ) against r²SCAN+rVV10": {"on_each_member's_sign": {"agree": 3, "disagree": 0}, "on_each_pair's_order": {"agree": 3, "disagree": 0}, "mean_difference": -0.02, "mean_absolute_difference_as_percent_of_the_mean_size": 1.7, "mean_absolute_difference_in_changes_between_members_as_percent_of_their_mean_size": 11.6}, "rev-vdW-DF2 against r²SCAN+rVV10": {"on_each_member's_sign": {"agree": 3, "disagree": 0}, "on_each_pair's_order": {"agree": 3, "disagree": 0}, "mean_difference": 0.113, "mean_absolute_difference_as_percent_of_the_mean_size": 7.4, "mean_absolute_difference_in_changes_between_members_as_percent_of_their_mean_size": 2.3}, "ωB97M-V against r²SCAN+rVV10": {"on_each_member's_sign": {"agree": 3, "disagree": 0}, "on_each_pair's_order": {"agree": 3, "disagree": 0}, "mean_difference": 0.08, "mean_absolute_difference_as_percent_of_the_mean_size": 5.2, "mean_absolute_difference_in_changes_between_members_as_percent_of_their_mean_size": 20.9}, "CCSD(T) on a cluster against r²SCAN+rVV10": {"on_each_member's_sign": {"agree": 3, "disagree": 0}, "on_each_pair's_order": {"agree": 3, "disagree": 0}, "mean_difference": 0.0867, "mean_absolute_difference_as_percent_of_the_mean_size": 5.7, "mean_absolute_difference_in_changes_between_members_as_percent_of_their_mean_size": 20.9}, "RPBE against r²SCAN+rVV10": {"on_each_member's_sign": {"agree": 3, "disagree": 0}, "on_each_pair's_order": {"agree": 2, "disagree": 0, "too_close_to_tell": 1}, "mean_difference": 1.22, "mean_absolute_difference_as_percent_of_the_mean_size": 79.8, "mean_absolute_difference_in_changes_between_members_as_percent_of_their_mean_size": 65.1}}}, {"quantity": "the reaction energy, in eV", "methods_and_checks": ["Plane-wave PAW DFT on slabs in the DFT code, with no zero-point terms. A learned potential proposed the structures, r²SCAN+rVV10 converged them, and any other method is a single point on those. This sort of step missed our check against measurements. Against 4 measured apparent activation energies, of silanes with silica's OH and of water with Al–CH₃, with zero-point terms added, r²SCAN+rVV10 was off by 0.27 eV on average (31% of their mean size), and too low in 2. On the same structures the error was 0.26 eV (30%) in HSE06-D3(BJ), 0.28 eV (33%) in rev-vdW-DF2, 0.48 eV (56%) in RPBE. Of 5 differences over 0.3 eV between those cases, r²SCAN+rVV10 had the right sign in 3, and was off by 0.45 eV (55%) on average. One reference was measured in supercritical CO₂, and one is our slope through two measured rates. No barrier of a metal precursor, or on a nitride, was checked. As a rough test of energies, one molecule's ligand exchanges in r²SCAN+rVV10 released this share of a whole cycle's measured heat, which includes the film's condensation: 72% for Al₂O₃. RPBE has no dispersion term, so can put a state that dispersion binds, as it does a large adsorbed molecule, far too high. The methods' agreement is therefore also counted without it. A value “on a cluster” is a hybrid's on the slab, corrected to the named method on a cluster that is cut from it, and so isn't independent of that hybrid's."], "members": [{"member": "Cl", "r²SCAN+rVV10": -0.3, "HSE06-D3(BJ)": -0.38, "rev-vdW-DF2": -0.27, "RPBE": 0.18, "ωB97M-V": -0.36}, {"member": "NMe₂", "note": "Its own record lists a doubt.", "r²SCAN+rVV10": -1.0, "CCSD(T) on a cluster": -1.02, "HSE06-D3(BJ)": -1.07, "rev-vdW-DF2": -0.91, "RPBE": -0.62, "ωB97M-V": -1.01}, {"member": "OMe", "r²SCAN+rVV10": -0.45, "HSE06-D3(BJ)": -0.59, "rev-vdW-DF2": -0.42, "RPBE": -0.09, "ωB97M-V": -0.49}], "agreement": {"margin": 0.03, "all methods but RPBE and CCSD(T) on a cluster": {"on_each_member's_sign": {"agree": 3, "disagree": 0}, "on_each_pair's_order": {"agree": 3, "disagree": 0}}, "all methods": {"on_each_member's_sign": {"agree": 2, "disagree": 1}, "on_each_pair's_order": {"agree": 3, "disagree": 0}}, "HSE06-D3(BJ) against r²SCAN+rVV10": {"on_each_member's_sign": {"agree": 3, "disagree": 0}, "on_each_pair's_order": {"agree": 3, "disagree": 0}, "mean_difference": -0.0967, "mean_absolute_difference_as_percent_of_the_mean_size": 16.6, "mean_absolute_difference_in_changes_between_members_as_percent_of_their_mean_size": 10.0}, "rev-vdW-DF2 against r²SCAN+rVV10": {"on_each_member's_sign": {"agree": 3, "disagree": 0}, "on_each_pair's_order": {"agree": 3, "disagree": 0}, "mean_difference": 0.05, "mean_absolute_difference_as_percent_of_the_mean_size": 8.6, "mean_absolute_difference_in_changes_between_members_as_percent_of_their_mean_size": 8.6}, "ωB97M-V against r²SCAN+rVV10": {"on_each_member's_sign": {"agree": 3, "disagree": 0}, "on_each_pair's_order": {"agree": 3, "disagree": 0}, "mean_difference": -0.0367, "mean_absolute_difference_as_percent_of_the_mean_size": 6.3, "mean_absolute_difference_in_changes_between_members_as_percent_of_their_mean_size": 7.1}, "RPBE against r²SCAN+rVV10": {"on_each_member's_sign": {"agree": 2, "disagree": 1}, "on_each_pair's_order": {"agree": 3, "disagree": 0}, "mean_difference": 0.407, "mean_absolute_difference_as_percent_of_the_mean_size": 69.7, "mean_absolute_difference_in_changes_between_members_as_percent_of_their_mean_size": 17.1}}}]}